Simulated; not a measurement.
{"formula": "Ca2Fe7O11", "space_group": "C2/m", "property": "orbital make-up of the electronic states", "method": {"name": "r²SCAN+U (U = 2.5 eV on Fe), with Löwdin's projections of the states", "program": "our DFT code", "known_error": "In our tests on eleven compounds of Cr to Ni, VASP's U, which acts on other orbitals than our DFT code's, gave the d states 1 to 9 points more of the valence edge, in one made the lowest empty state another band's, and moved the d states' centre up by up to 0.4 eV and the anion's p down by up to 0.6 in the five where those were compared, while another choice of orbitals often changes a share by 10 to 60% of itself."}, "notes": ["Our DFT code projects the states on free atoms' orbitals, made orthogonal by Löwdin's method, and our own script averages over energy, so counts and shares are approximate.", "A shell's centre is the mean energy of the middle 80% of its filled states, over all its element's atoms, and its marks are the means around their 10% and 90% points. Its count includes its share of the bonds, so a formally empty shell has one too.", "What a shell has below the lowest energy that is counted, as in the 2s bands of N, O and F, is left out, so its count can be short.", "Energies are from the valence-band top, and states are counted down to −12 eV. A shell may have gaps between its marks, so its centre is a mean and needn't be a level. Weight in a distant band can pull a mark far out, and the centre too.", "The U lowers the filled states of the shell that it acts on and raises the empty ones, so these figures depend on its size.", "The shares of the highest filled and the lowest empty state are means over any states that are degenerate with them. Those within 0.3 eV can differ, since a flatter band nearby can outweigh that state.", "The rest of the states lies in shells that aren't named, such as most elements' outer s, or in no orbital, as between the atoms. Most metals' empty p shells aren't projected on, so their neighbours' counts and shares take in part of that weight.", "The empty d shell of Ca is projected on for the shares, and not for the counts.", "The d shell of Ca is wide enough to take in part of the neighbours' states, so its weight in the filled states can be too high.", "The remaining notes are on the crystal's structure and ground state.", "In our tests on oxides, the gap in r²SCAN with a U missed measured ones by 0.5 eV on average, and was about as often too wide as too narrow.", "r²SCAN+U can choose the wrong magnetic order, or give one to a crystal that really has none."], "caution": "The crystal's structure or ground state is in some doubt; see the notes after the results.", "structure": {"cell": {"a": 10.196, "b": 3.03, "c": 14.115, "beta": 101.69}, "sites": [["Ca", "4i", 0.4107, 0, 0.7743], ["Fe", "2a", 0, 0, 0], ["Fe", "4i", 0.1264, 0, 0.453], ["Fe", "4i", 0.2976, 0, 0.1006], ["Fe", "4i", 0.3726, 0, 0.3544], ["O", "2d", 0, 0.5, 0.5], ["O", "4i", 0.0035, 0, 0.6719], ["O", "4i", 0.0614, 0, 0.8775], ["O", "4i", 0.2352, 0, 0.5938], ["O", "4i", 0.2589, 0, 0.2279], ["O", "4i", 0.3342, 0, 0.9502]], "relaxed_in": "r²SCAN+U (U = 2.5 eV on Fe)", "starting_structure": "a calculated one from the Materials Project"}, "values": {"filled_shells": {"Fe 3d": {"electrons_per_atom": 5.9, "centre_eV": -5.75, "lower_mark_eV": -8.4, "upper_mark_eV": -1.7}, "O 2p": {"electrons_per_atom": 5.2, "centre_eV": -4.44, "lower_mark_eV": -7.0, "upper_mark_eV": -2.3}}, "shares_within_0.3_eV_of_the_valence_band_top_percent": {"Fe 3d": 91, "O 2p": 8, "the rest": 1}, "shares_within_0.3_eV_of_the_conduction_band_bottom_percent": {"Fe 3d": 91, "O 2p": 5, "Ca 3d": 2, "the rest": 3}, "shares_of_the_highest_filled_state_percent": {"Fe 3d": 93, "O 2p": 7, "the rest": 1}, "shares_of_the_lowest_empty_state_percent": {"Fe 3d": 90, "O 2p": 4, "Ca 3d": 3, "the rest": 3}}, "ground_state": {"method": "r²SCAN+U", "program": "our DFT code", "energy_above_hull_meV_per_atom": 13, "magnetic_order": "antiferromagnetic"}, "notes_on_the_results": {"notes": ["The remaining notes are on the crystal's structure and ground state.", "The lowest calculated mixture of competing phases rests on the fitted energy of Fe, with which that metal's compounds are usually off by 0.1 eV for each of its atoms, and seldom by over 0.3. Alloys and other metal-rich compounds of Fe are left out in r²SCAN+U, and one of them might lower the mixture.", "The electrons with a U may settle in several states, and this is the lowest that a search found in this cell."]}, "run_times": {"this_property": ["Our DFT code, r²SCAN+U single point with density of states, 2 runs (40 atoms, 10×10×10 k-mesh, 19×19×19 k-mesh for the density of states, spin-polarised): 14 to 28 min each on 32 vCPUs.", "Of these, the runs added for the analysis of the shells (methods run: r²SCAN+U) used 7.3 vCPU-hours.", "Of these, the runs added for the analysis of the band edges (methods run: r²SCAN+U) used 15 vCPU-hours.", "A calculation may also rest on runs that weren't added for it."]}}